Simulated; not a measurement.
{"material": "HfSSe (Se–Hf–S from the bottom) on HfSe₂, antiparallel", "series": ["One layer on HfSe₂, antiparallel, on a common lattice: the upper layer changes", "HfSSe (Se–Hf–S from the bottom) on one layer, antiparallel, on a common lattice: the lower layer changes"], "method": "Plane-wave PAW DFT in VASP, with static nuclei and a dipole correction, for a free-standing stack. It's relaxed in r²SCAN+rVV10 at 380 eV and 12×12 k-points, and again in each of rev-vdW-DF2, optB86b-vdW and LDA, on that method's own lattice. The layers are strained to one lattice, at which their tensions cancel, so there is no moiré. HSE06-D3(BJ) gives single points on the r²SCAN+rVV10 structures, at 350 eV and 9×9 k-points. Levels are generalised Kohn–Sham ones, on the mesh and the lines of symmetry, or for HSE06 on its mesh and at the main method's edges and valleys. Spin–orbit coupling is left out unless it's named, and starts with spin were tried in r²SCAN+rVV10. Each layer's type of structure is assumed, and it may never have been made in that form. The whole upper layer is shifted along the cell's long diagonal, and at each shift only its mean place in the plane is held. Each stacking keeps its symmetry, which in the hollows is threefold. Barriers and stresses are read from a Fourier series through those energies and slopes. Real bilayers switch by moving their walls, so the barrier gives no coercive field. Where a gap is closed, or so small that the smearing lets charge cross it, those k-points are too few. So unless a doubt says otherwise, the levels there, and any step and moved electrons, are from single points with 30×30 k-points and a smearing of 0.01 eV. Two hollows whose steps are subtracted share those settings. A stacking's energy is also from those points if both it and the first hollow have one. The structures, modes, binding energies, sliding curves and barriers keep the usual settings. The FFT grids are set by hand, so that compared runs share them, and VASP warns wherever one is under its accurate size.", "definitions": "In the eclipsed stacking the facing anions lie over each other, and the hollow ones are a third and two thirds of the cell's long diagonal from it. A stacking's letters are its planes' sites from the bottom, with capitals for the anions and a space between layers. Two layers are parallel if the sites run the same way from the first plane of each to its second. The binding energy is against the layers alone on the same lattice, per area of one interface, and a spacing is between the facing planes of atoms. The potential's step is the electrostatic potential in the vacuum above less that below, and so is positive where the dipole points up. An electron's vacuum level is that much higher below than above. The polarisation is the dipole per area, which is ε₀ times the step. The moved electrons are those that cross the middle of a gap as the layers are put together.", "known_errors": ["Against measurements, r²SCAN+rVV10's mean absolute error, as a share of their mean, is 16% for the steps of BN's and four dichalcogenides' parallel stacks of 2 to 6 layers (chiefly Wang et al., arXiv:2108.07659, and Cao et al., arXiv:2407.20303; 14 values, mostly too low; 18% in changes between like cases, with 13 of 16 the right way; mark met); 2.8% for a BN bilayer's steps up to 1.7 GPa (arXiv:2609.30491; 5 values, mostly too high; 13% in changes between like cases, with 10 of 10 the right way; mark met); 6% for the splittings at K between the layers of WSe₂ (2 values; 36% in changes between like cases, with 1 of 1 the right way; mark met); 7% for bilayers' shear modes (10 values, mostly too low; 29% in changes between like cases, with 4 of 4 the right way; mark met); 6% for their breathing modes (7 values, mostly too low; 48% in changes between like cases, with 5 of 5 the right way; mark met); 51% for a shear wall's width in WS₂ (Weston et al., arXiv:1911.12664, who don't define it; 1 value, too high; mark missed); 0.3% for hexagonal layers' lattice constants, against their bulk crystals' (11 values, mostly too high; 2.2% in changes between like cases, with 53 of 53 the right way; mark met); 1.6% for the distances between layers' middles, against their bulk crystals' (13 values, mostly too high; 3.4% in changes between like cases, with 67 of 67 the right way; mark met). The marks are our own, and were set beforehand.", "Barriers and binding energies weren't checked against measurements. In an early sample of these bilayers, the bridge's energy differs from the RPA's by 6% (40 cases, and 30% at worst) in r²SCAN+rVV10, and by 77% (40 cases, mostly above, and 124% at worst) in HSE06-D3(BJ). Neither the RPA nor HSE06-D3(BJ) has its own spacings, on which that energy depends steeply.", "The LDA has no long-range dispersion. Its binding energies in an early sample of bilayers differ from r²SCAN+rVV10's by 34% (144 cases, mostly below, and 50% at worst).", "In an early sample, Quantum ESPRESSO differs from VASP by 7% (47 cases, mostly below, and at worst −9.9 against +1.9 mV) in the step, and 11% (56 cases, mostly below, and 18% at worst) in the bridge's energy. Each such percentage is the sum of the differences' sizes over the sum of the values'. A later case can differ by more than the sample's worst.", "A Janus layer's own step differs between the codes through Quantum ESPRESSO's potentials, which were made for PBE. In one MoSSe layer its step is 11% under VASP's with PseudoDojo's and 5% over with SG15's, while harder potentials move VASP's by under 2%.", "Band edges and gaps weren't checked against measurements. These methods' gaps, HSE06's included, are usually under a free layer's quasiparticle gap."], "doubts": ["Some of these results are doubtful; see the notes after them."], "layers_from_the_bottom": [{"layer": "HfSe₂", "structure": "octahedral (T)", "r²SCAN+rVV10": {"own_lattice_constant_A": 3.748, "strain_percent": -0.85, "size_of_its_own_step_V": 0.0}}, {"layer": "HfSSe (Se–Hf–S from the bottom)", "structure": "octahedral (T)", "r²SCAN+rVV10": {"own_lattice_constant_A": 3.687, "strain_percent": 0.81, "size_of_its_own_step_V": 0.069}}], "symmetry": "The two hollow stackings aren't related by symmetry, so they can differ in energy, and their dipoles needn't be opposite.", "lattice_constant_A": {"r²SCAN+rVV10": 3.716, "rev-vdW-DF2": 3.703, "optB86b-vdW": 3.698, "LDA": 3.645}, "binding_energy_in_the_lower_hollow_meV_per_A2": {"r²SCAN+rVV10": 16.67, "LDA": 11.97}, "stackings": {"first hollow": {"sites": "AbC AcB", "spacing_A": {"r²SCAN+rVV10": 3.197, "rev-vdW-DF2": 3.107, "optB86b-vdW": 3.113, "LDA": 2.966}, "potential's_step_mV": {"r²SCAN+rVV10": 128.4, "rev-vdW-DF2": 117.8, "optB86b-vdW": 109.1, "LDA": 169.1, "HSE06-D3(BJ)": 115.1}, "upward_force_left_on_the_upper_layer_eV_per_A_per_cell": {"HSE06-D3(BJ)": -0.124}, "electrons_moved_up_1e12_per_cm2": {"r²SCAN+rVV10": [-1.3]}, "shear_mode_of_rigid_layers_per_cm": {"r²SCAN+rVV10": 12.4, "optB86b-vdW": 12.6, "LDA": 13.1}, "breathing_mode_of_rigid_layers_per_cm": {"r²SCAN+rVV10": 27.3, "rev-vdW-DF2": 28.2, "optB86b-vdW": 28.0, "LDA": 30.2}, "gap_eV": {"r²SCAN+rVV10": 0.766, "LDA": 0.085, "HSE06": 1.135}, "valence_and_conduction_edges_against_the_vacuum_above_eV": {"r²SCAN+rVV10": [-5.693, -4.927], "LDA": [-5.327, -5.242], "HSE06": [-5.893, -4.758]}, "their_places": {"r²SCAN+rVV10": ["Γ, with 99% and 1% on the layers from the bottom", "M, with 0% and 100% on the layers from the bottom"], "rev-vdW-DF2 with spin–orbit coupling": ["Γ, with 99% and 1% on the layers from the bottom", "M, with 1% and 99% on the layers from the bottom"], "HSE06": ["Γ, with 99% and 1% on the layers from the bottom", "M, with 6% and 94% on the layers from the bottom"]}}, "second hollow": {"sites": "AbC BaC", "energy_over_the_first_hollow_meV_per_cell": {"r²SCAN+rVV10": 1.58, "LDA": 3.48, "HSE06-D3(BJ)": 2.15}, "spacing_A": {"r²SCAN+rVV10": 3.204, "rev-vdW-DF2": 3.117, "optB86b-vdW": 3.123, "LDA": 2.981}, "potential's_step_mV": {"r²SCAN+rVV10": 1.4, "rev-vdW-DF2": -48.8, "optB86b-vdW": -55.0, "LDA": -59.5, "HSE06-D3(BJ)": 5.1}, "upward_force_left_on_the_upper_layer_eV_per_A_per_cell": {"HSE06-D3(BJ)": -0.123}, "electrons_moved_up_1e12_per_cm2": {"r²SCAN+rVV10": [1.63]}, "shear_mode_of_rigid_layers_per_cm": {"r²SCAN+rVV10": 12.0, "optB86b-vdW": 12.1, "LDA": 12.3}, "breathing_mode_of_rigid_layers_per_cm": {"r²SCAN+rVV10": 27.2, "rev-vdW-DF2": 28.0, "optB86b-vdW": 27.8, "LDA": 29.7}, "gap_eV": {"r²SCAN+rVV10": 0.81, "LDA": 0.163, "HSE06": 1.152}, "valence_and_conduction_edges_against_the_vacuum_above_eV": {"r²SCAN+rVV10": [-5.807, -4.997], "LDA": [-5.528, -5.365], "HSE06": [-5.992, -4.84]}, "their_places": {"r²SCAN+rVV10": ["Γ, with 99% and 1% on the layers from the bottom", "M, with 96% and 4% on the layers from the bottom"], "rev-vdW-DF2 with spin–orbit coupling": ["Γ, with 99% and 1% on the layers from the bottom", "M, with 96% and 4% on the layers from the bottom"], "HSE06": ["Γ, with 99% and 1% on the layers from the bottom", "M, with 93% and 7% on the layers from the bottom"]}}, "bridge": {"sites": "midway between the hollows", "energy_over_the_first_hollow_meV_per_cell": {"r²SCAN+rVV10": 13.68, "LDA": 14.62, "HSE06-D3(BJ)": 22.88}, "spacing_A": {"r²SCAN+rVV10": 3.293, "LDA": 3.065}, "potential's_step_mV": {"r²SCAN+rVV10": 67.7, "LDA": 59.5, "HSE06-D3(BJ)": 62.6}, "upward_force_left_on_the_upper_layer_eV_per_A_per_cell": {"HSE06-D3(BJ)": -0.121}}, "eclipsed": {"sites": "AbC CbA", "energy_over_the_first_hollow_meV_per_cell": {"r²SCAN+rVV10": 68.49, "LDA": 62.55, "HSE06-D3(BJ)": 114.9}, "spacing_A": {"r²SCAN+rVV10": 3.741, "rev-vdW-DF2": 3.632, "optB86b-vdW": 3.634, "LDA": 3.517}, "potential's_step_mV": {"r²SCAN+rVV10": 75.0, "rev-vdW-DF2": 50.4, "optB86b-vdW": 42.6, "LDA": 78.3, "HSE06-D3(BJ)": 68.5}, "upward_force_left_on_the_upper_layer_eV_per_A_per_cell": {"HSE06-D3(BJ)": -0.109}}}, "sliding_between_the_hollows": {"change_in_the_step_from_the_first_to_the_second_mV": {"r²SCAN+rVV10": -127.0, "rev-vdW-DF2": -166.6, "optB86b-vdW": -164.1, "LDA": -228.6, "HSE06-D3(BJ)": -110.0}, "half_the_change_in_polarisation_pC_per_m": {"r²SCAN+rVV10": 0.562, "rev-vdW-DF2": 0.738, "optB86b-vdW": 0.726, "LDA": 1.012, "HSE06-D3(BJ)": 0.487}, "methods_agree_on_that_change's_sign": "yes", "methods_agree_on_the_lower_hollow": "yes", "barrier_from_the_lower_hollow_meV_per_cell": {"r²SCAN+rVV10": 13.69, "LDA": 14.67}, "barrier_from_the_lower_hollow_meV_per_A2": {"r²SCAN+rVV10": 1.145, "LDA": 1.274}, "barrier_from_the_higher_hollow_meV_per_cell": {"r²SCAN+rVV10": 12.11, "LDA": 11.18}, "largest_shear_stress_out_of_the_lower_hollow_MPa": {"r²SCAN+rVV10": 264.0, "LDA": 295.0}}, "r²SCAN+rVV10_along_the_long_diagonal": {"shift_from_the_eclipsed_stacking_A": [0.0, 1.073, 2.146, 2.682, 3.219, 3.755, 4.291, 5.364], "energy_meV_per_cell": [68.49, 41.65, 0.0, 7.6, 13.68, 8.63, 1.58, 41.94], "spacing_A": [3.741, 3.499, 3.197, 3.249, 3.293, 3.255, 3.204, 3.5], "potential's_step_mV": [75.0, 85.2, 128.4, 108.4, 67.7, 23.6, 1.4, 58.0]}, "r²SCAN+rVV10_structure_in_the_first_hollow": {"cell_A": [[3.2185, -1.8582, 0.0], [3.2185, 1.8582, 0.0], [0.0, 0.0, 24.0]], "fractional_positions": {"Se": "0.0000 0.0000 0.3060; 0.6667 0.6667 0.4371; 0.0000 0.0000 0.5703", "Hf": "0.3333 0.3333 0.3716; 0.6667 0.6667 0.6368", "S": "0.3333 0.3333 0.6940"}}, "notes_on_the_results": {"doubts": ["In rev-vdW-DF2 with spin–orbit coupling and LDA the gap in the first hollow is under 0.15 eV, or closed (bands that overlap can show as a negative gap, or as a small positive one). So small a gap is rough, since the k-mesh and the smearing can move it by a few hundredths of an eV or more."]}, "run_times": ["r²SCAN+rVV10 relaxation in VASP, 15 runs (3 to 6 atoms): 48 to 441 s each on 8 vCPUs (AMD EPYC, Intel Xeon).", "r²SCAN+rVV10 relaxation in VASP, 6 runs (6 atoms): 277 to 505 s each on 16 vCPUs (AMD EPYC, Intel Xeon).", "r²SCAN+rVV10 single point and bands in VASP, 2 runs (6 atoms): 202 to 304 s each on 16 vCPUs (AMD EPYC).", "r²SCAN+rVV10 single points in VASP, 2 runs (6 atoms): 426 to 606 s each on 8 vCPUs (AMD EPYC).", "rev-vdW-DF2 relaxation in VASP, 18 runs (3 to 6 atoms): 31 to 763 s each on 8 vCPUs (AMD EPYC, Intel Xeon).", "rev-vdW-DF2 single point and bands in VASP, 2 runs (6 atoms): 142 to 174 s each on 8 vCPUs (AMD EPYC, Intel Xeon).", "rev-vdW-DF2 single point and bands with spin–orbit coupling in VASP, 2 runs (6 atoms): 275 to 282 s each on 16 vCPUs (AMD EPYC).", "rev-vdW-DF2 single points in VASP, 2 runs (6 atoms): 321 to 333 s each on 8 vCPUs (AMD EPYC, Intel Xeon).", "optB86b-vdW relaxation in VASP, 18 runs (3 to 6 atoms): 37 to 880 s each on 8 vCPUs (AMD EPYC, Intel Xeon).", "optB86b-vdW single point and bands in VASP, 2 runs (6 atoms): 124 to 126 s each on 8 vCPUs (AMD EPYC, Intel Xeon).", "optB86b-vdW single points in VASP, 2 runs (6 atoms): 317 to 491 s each on 8 vCPUs (AMD EPYC, Intel Xeon).", "LDA relaxation in VASP, 18 runs (3 to 6 atoms): 20 to 894 s each on 8 vCPUs (AMD EPYC, Intel Xeon).", "LDA single points in VASP (6 atoms): 277 s on 16 vCPUs (AMD EPYC).", "LDA single point and bands in VASP, 2 runs (6 atoms): 56 to 167 s each on 8 vCPUs (AMD EPYC, Intel Xeon).", "LDA single points in VASP, 2 runs (6 atoms): 143 to 253 s each on 8 vCPUs (AMD EPYC, Intel Xeon).", "HSE06-D3(BJ) single point in VASP, 4 runs (6 atoms): 474 to 1,836 s each on 32 vCPUs (AMD EPYC, Intel Xeon).", "r²SCAN+rVV10 single points with spin in VASP, 2 runs (6 atoms): 467 to 507 s each on 8 vCPUs (Intel Xeon).", "r²SCAN+rVV10 single points of the layers, together and alone, in VASP, 2 runs (6 atoms): 200 to 203 s each on 8 vCPUs (AMD EPYC, Intel Xeon)."]}